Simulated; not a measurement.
{"formula": "K2NaCu2Cl6", "space_group": "C2/m", "property": "Bader charges", "method": {"name": "r²SCAN+U+rVV10 (U = 3 eV on Cu), with Bader's analysis of the density", "program": "our DFT code", "known_error": "In our tests on over 100 crystals, our DFT code's and VASP's mean charges of an element differed by 0.01 e in the median, and by about 0.3 e at most, in perchlorates, where our DFT code's match a calculation with all the electrons."}, "notes": ["A Bader charge is not an oxidation state: in a salt it's usually smaller, and in an alloy it also counts how the atoms share the space.", "Our own script averages the atoms' charges, and gives any maximum of the density on a bond between two like atoms of a non-metal or metalloid to those atoms.", "Electrons between the atoms, as in an electride, count as an atom's unless the density has a maximum there.", "The remaining notes are on the crystal's structure and ground state.", "r²SCAN+U+rVV10 can choose the wrong magnetic order, or give one to a crystal that really has none."], "caution": "The crystal's structure or ground state is in some doubt; see the notes after the results.", "values": {"mean_charges_e": {"K": 0.88, "Na": 0.88, "Cu": 0.75, "Cl": -0.69}, "mean_basin_volumes_Å3": {"K": 22.3, "Na": 8.9, "Cu": 15.5, "Cl": 33.2}}, "structure": {"cell": {"a": 12.481, "b": 6.951, "c": 7.424, "beta": 118.34}, "sites": [["K", "4i", 0.2236, 0, 0.7003], ["Na", "2a", 0, 0, 0], ["Cu", "4i", 0.4459, 0, 0.2808], ["Cl", "4i", 0.248, 0, 0.1363], ["Cl", "8j", 0.0623, 0.2503, 0.3172]], "relaxed_in": "r²SCAN+U+rVV10 (U = 3 eV on Cu)", "starting_structure": "a calculated one from the Alexandria database"}, "ground_state": {"method": "r²SCAN+U+rVV10", "program": "our DFT code", "energy_above_hull_meV_per_atom": 74, "magnetic_order": "ferromagnetic", "kind_of_order_is_decided_in_this_method": false}, "notes_on_the_results": {"notes": ["The remaining notes are on the crystal's structure and ground state.", "The magnetic order is undecided, since the lowest states are too close to rank with confidence.", "The ground state's Fermi level lies about 0.2 eV above a gap of about 0.5 eV, with 1 electron between them for every 11 atoms, and about 0.3 eV below a gap of about 3.4 eV, with 1 hole between them for every 11 atoms.", "The crystal comes out as a metal with its U, which suits insulators: a U favours moments, and an order of charges or orbitals that would open a gap can be missed."]}, "run_times": {"this_property": ["Our DFT code, r²SCAN+U+rVV10 single point with Bader charges (11 atoms, 336 k-points, spin-polarised): 35 s on 16 vCPUs (AMD EPYC)."]}}